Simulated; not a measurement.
{"title": "Neutral ligand's displacement, on hydroxylated monoclinic HfO₂(-111), with 2.3 terminal OH and 2.3 bridging OH per nm²: a surface O displaces CO from W(CO)₆", "sort": "neutral ligand's displacement", "process": "Steps of this sort occur in a precursor's half-cycle of atomic layer deposition. These molecules and this surface are one of many combinations that were calculated for comparison, and need not be a working process.", "equation": "W(CO)₆ → W(CO)₅* + CO", "notation": "A star marks what is bound to the surface. CO is carbonyl.", "surface": "hydroxylated monoclinic HfO₂(-111), with 2.3 terminal OH and 2.3 bridging OH per nm²", "molecules": ["W(CO)₆, hexacarbonyltungsten", "CO, carbon monoxide"], "series": [{"series": "on several surfaces: a surface X displaces CO from W(CO)₆", "what_changes": "the surface", "here": "hydroxylated monoclinic HfO₂(-111), with 2.3 terminal OH and 2.3 bridging OH per nm²"}, {"series": "on hydroxylated monoclinic HfO₂(-111), with 2.3 terminal OH and 2.3 bridging OH per nm²: a surface O displaces CO from M(CO)₆", "what_changes": "the central atom M", "here": "W"}], "method": {"slab": "The slab was cut from the bulk crystal, with 3 trilayers, of which the lowest is held. Water was split on it, at places that were sought with the learned potential PET-MAD and ranked in r²SCAN+rVV10. Its back has the same ending, which is held too. The cell has r²SCAN+rVV10's own lattice constants. A terminal OH can lean over to bridge two Hf at almost no change of energy, so an adsorbate can move it. On the like face of ZrO₂ every OH is bridging. For this record DFT relaxed all but the 45 held atoms of the slab's 126 (Hf₃₆H₁₂O₇₈), in a periodic cell of 11.87 by 12.09 Å at 114° (1.31 nm²) that is 30 Å high.", "dft": "Plane-wave PAW DFT in our DFT code, with a cutoff of 540 eV (around which the plane waves fade out), the Γ point alone, Gaussian smearing of 0.01 eV and a dipole correction. Each gas is one molecule in a box, at the same cutoff. Structures were converged on r²SCAN+rVV10's own forces, to 0.03 eV/Å unless a doubt says otherwise, by our optimiser, in which a learned potential only chooses the next point. Each energy is then a single point with a search for lower electronic states, magnetic ones included. The values in HSE06-D3(BJ), rev-vdW-DF2, RPBE and ωB97M-V are such single points on r²SCAN+rVV10's structures, and not those methods' own minima or saddles. RPBE has no dispersion term, so can put a state that dispersion binds, as it does a large adsorbed molecule, far too high.", "search": "Paths were searched with the potential PET-MAD (PET-MAD-S 1.6, learned from r²SCAN without spin), with D3(BJ) added. From 12 choices of reacting atoms it relaxed 224 poses with the bonds half made, tried to climb from 35 of them to saddles, and drove the bonds from 20 other starts, and found 38 paths, repeats included. The choices were of these sorts: at an OH bonded to one Hf; at an OH bonded to two Hf; at an O atom bonded to three Hf. A second learned potential made 168 further searches for saddles and relaxed 200 poses of the adsorbed gas. 9 of the lowest paths were then tried in DFT. The record gives one that runs downhill from the gas if there is one, and otherwise the lowest, preferring those without side reactions. Each saddle has a negative curvature in DFT, and was followed down on both sides. A lower path, or another reaction altogether, may exist. Any barrier between the gas and the path's start wasn't searched for in DFT.", "zero_point_terms": "They are harmonic, from the vibrations of 17 atoms at and around the reacting bonds, with all the others held. Each is for r²SCAN+rVV10's own states, and needn't suit a method whose value is between others.", "warnings": "The optimiser's points go through the program's interface for dynamics, which can warn of a trajectory's energy whenever the search jumps to an unrelated structure. A real change of electronic state at a given structure shows against its single point, and is then listed as a doubt."}, "known_errors": ["This sort of step hasn't been checked against measurements. Where 17 of our saddles' energies from the gas were set against experiments, mostly for small molecules on silicon and metals, r²SCAN+rVV10 was off by 0.38 eV on average (70% of their mean size), and too low in 16. On the same structures the error was 0.30 eV (55%) in rev-vdW-DF2, 0.28 eV (51%) in RPBE.", "In 97 random steps of this kind, searched with one potential, a second search with twice the tries found a path more than 0.1 eV lower, or one with no barrier, in 16, where barriers averaged 0.9 eV. Three slower ones hadn't ended, and neither search can find a mechanism that wasn't among its routes.", "On our structures, mostly of non-metals, VASP's single points repeated 133 of r²SCAN+rVV10's barriers to 0.008 eV on average (1% of their mean size), and 159 reaction energies to 0.012 eV (1%). A finer k-mesh moved such values by under 0.01 eV on average (under 1%), and by 0.17 eV at most.", "Energies are electronic ones, extrapolated to no smearing, with no zero-point, thermal or entropy terms and no spin–orbit coupling. They hold for this slab and coverage, and the slab's size wasn't varied for this case."], "doubts": ["Some of these results are doubtful; see the notes after them."], "reacting_bonds": {"site_and_mechanism": "at an OH bonded to two Hf", "bonds_to_form": ["W127–O115"], "bonds_to_break": ["W127–C132"]}, "outcome": "One saddle was found on the path.", "values": [{"quantity": "barrier", "definition": "The energy of the saddle less that of the adsorbed complex. The path itself starts 0.06 eV above the latter, and no barrier between those two was calculated.", "eV": {"r²SCAN+rVV10": 1.35, "HSE06-D3(BJ)": 1.39, "rev-vdW-DF2": 1.34, "RPBE": 1.67, "ωB97M-V": 1.49}, "agreement": "The slab's 4 methods with dispersion span 0.15 eV, or 11% of r²SCAN+rVV10's value.", "zero_point_term_to_add_eV": {"r²SCAN+rVV10": -0.04}}, {"quantity": "saddle's energy from the gas", "definition": "The energy of the saddle less that of the reactants apart. It's negative where the saddle lies below the gas's level.", "eV": {"r²SCAN+rVV10": 0.4, "HSE06-D3(BJ)": 0.39, "rev-vdW-DF2": 0.69, "RPBE": 2.15, "ωB97M-V": 0.52}, "agreement": "The slab's 4 methods with dispersion agree on the sign, and span 0.30 eV, or 75% of r²SCAN+rVV10's value. RPBE, without dispersion, has the same sign as r²SCAN+rVV10.", "zero_point_term_to_add_eV": {"r²SCAN+rVV10": -0.01}}, {"quantity": "reverse barrier", "definition": "The energy of the saddle less that of the path's end.", "eV": {"r²SCAN+rVV10": 0.9, "HSE06-D3(BJ)": 0.87, "rev-vdW-DF2": 0.73, "RPBE": 0.23, "ωB97M-V": 1.02}, "agreement": "The slab's 4 methods with dispersion span 0.29 eV, or 32% of r²SCAN+rVV10's value.", "zero_point_term_to_add_eV": {"r²SCAN+rVV10": -0.02}}, {"quantity": "largest rise", "definition": "Each method's own largest rise from one state to a later one, between the reactants and the products, among the states that it calculated. In r²SCAN+rVV10 it's from the adsorbed complex to the saddle.", "eV": {"r²SCAN+rVV10": 1.35, "HSE06-D3(BJ)": 1.39, "rev-vdW-DF2": 1.34, "RPBE": 2.15, "ωB97M-V": 1.49}, "agreement": "The slab's 4 methods with dispersion span 0.15 eV, or 11% of r²SCAN+rVV10's value.", "zero_point_term_to_add_eV": {"r²SCAN+rVV10": -0.04}}, {"quantity": "adsorption energy", "definition": "The energy of the adsorbed complex less that of the reactants apart. It's negative where the gas binds, before it reacts. Only places near the reacting sites were searched.", "eV": {"r²SCAN+rVV10": -0.95, "HSE06-D3(BJ)": -1.01, "rev-vdW-DF2": -0.65, "RPBE": 0.48, "ωB97M-V": -0.97}, "agreement": "The slab's 4 methods with dispersion agree on the sign, and span 0.36 eV, or 38% of r²SCAN+rVV10's value. RPBE, without dispersion, has the opposite sign to r²SCAN+rVV10.", "zero_point_term_to_add_eV": {"r²SCAN+rVV10": 0.03}}, {"quantity": "reaction energy", "definition": "The energy of the products apart less that of the reactants apart. It's negative where the step releases energy. The surface after was relaxed from this path's end, and may not be in its lowest form.", "eV": {"r²SCAN+rVV10": -0.04, "HSE06-D3(BJ)": -0.11, "rev-vdW-DF2": 0.3, "RPBE": 1.71, "ωB97M-V": -0.17}, "agreement": "The slab's 4 methods with dispersion disagree on the sign, and span 0.47 eV. RPBE, without dispersion, has the opposite sign to r²SCAN+rVV10.", "zero_point_term_to_add_eV": {"r²SCAN+rVV10": -0.06}}, {"quantity": "reaction energy before anything leaves", "definition": "The energy of the path's end less that of the reactants apart.", "eV": {"r²SCAN+rVV10": -0.5, "HSE06-D3(BJ)": -0.48, "rev-vdW-DF2": -0.03, "RPBE": 1.93, "ωB97M-V": -0.5}, "agreement": "The slab's 4 methods with dispersion agree on the sign, and span 0.47 eV, or 94% of r²SCAN+rVV10's value. RPBE, without dispersion, has the opposite sign to r²SCAN+rVV10.", "zero_point_term_to_add_eV": {"r²SCAN+rVV10": 0.01}}, {"quantity": "desorption energy of what leaves", "definition": "The energy of the products apart less that of the path's end. It includes the surface's relaxation afterwards, and no barrier to it was searched for.", "eV": {"r²SCAN+rVV10": 0.46, "HSE06-D3(BJ)": 0.37, "rev-vdW-DF2": 0.34, "RPBE": -0.22, "ωB97M-V": 0.33}, "agreement": "The slab's 4 methods with dispersion agree on the sign, and span 0.13 eV, or 28% of r²SCAN+rVV10's value. RPBE, without dispersion, has the opposite sign to r²SCAN+rVV10.", "zero_point_term_to_add_eV": {"r²SCAN+rVV10": -0.06}}], "rate_constants": {"about": "log₁₀ of rates in s⁻¹ over one saddle at one site, by harmonic transition-state theory. Each takes its method's energies, and r²SCAN+rVV10's quantum vibrations of the atoms that the zero-point terms cover, with those under 50 cm⁻¹ raised to that. The spread is that of the methods with dispersion. It isn't the whole error, since tunnelling, other paths, anharmonic motion and the other atoms' entropy are left out. None is given where a barrier is too low for the theory, or from a molecule that the method binds by under 3kT. They haven't been checked against measurements, and aren't rates of growth or etching.", "tables": [{"of": "From the gas over the saddle. It's for a free site and an ideal gas at 1 Torr, and holds while adsorbed molecules mostly desorb again. None is given where they would mostly fill the site.", "rates": [{"celsius": 100, "log10_per_second": {"r²SCAN+rVV10": -6.1, "HSE06-D3(BJ)": -5.9, "rev-vdW-DF2": -10.1, "RPBE": -29.8, "ωB97M-V": -7.7}, "spread_in_decades": 4.2}, {"celsius": 200, "log10_per_second": {"r²SCAN+rVV10": -4.8, "HSE06-D3(BJ)": -4.7, "rev-vdW-DF2": -8.0, "RPBE": -23.5, "ωB97M-V": -6.0}, "spread_in_decades": 3.3}, {"celsius": 300, "log10_per_second": {"r²SCAN+rVV10": -4.0, "HSE06-D3(BJ)": -3.8, "rev-vdW-DF2": -6.5, "RPBE": -19.4, "ωB97M-V": -5.0}, "spread_in_decades": 2.7}, {"celsius": 400, "log10_per_second": {"r²SCAN+rVV10": -3.3, "HSE06-D3(BJ)": -3.2, "rev-vdW-DF2": -5.5, "RPBE": -16.4, "ωB97M-V": -4.2}, "spread_in_decades": 2.3}]}, {"of": "From the adsorbed complex over the saddle. The molecule can desorb instead, so this doesn't rank gases by how readily they react.", "rates": [{"celsius": 100, "log10_per_second": {"r²SCAN+rVV10": -5.3, "HSE06-D3(BJ)": -5.8, "rev-vdW-DF2": -5.1, "RPBE": null, "ωB97M-V": -7.1}, "spread_in_decades": 2.0}, {"celsius": 200, "log10_per_second": {"r²SCAN+rVV10": -1.5, "HSE06-D3(BJ)": -1.8, "rev-vdW-DF2": -1.4, "RPBE": null, "ωB97M-V": -2.9}, "spread_in_decades": 1.5}, {"celsius": 300, "log10_per_second": {"r²SCAN+rVV10": 1.0, "HSE06-D3(BJ)": 0.7, "rev-vdW-DF2": 1.1, "RPBE": null, "ωB97M-V": -0.2}, "spread_in_decades": 1.3}, {"celsius": 400, "log10_per_second": {"r²SCAN+rVV10": 2.8, "HSE06-D3(BJ)": 2.5, "rev-vdW-DF2": 2.8, "RPBE": null, "ωB97M-V": 1.8}, "spread_in_decades": 1.0}]}, {"of": "Backwards from the path's end over the saddle. The molecule can desorb instead, so this doesn't rank gases by how readily they react.", "rates": [{"celsius": 100, "log10_per_second": {"r²SCAN+rVV10": 0.9, "HSE06-D3(BJ)": 1.3, "rev-vdW-DF2": 3.2, "RPBE": null, "ωB97M-V": -0.6}, "spread_in_decades": 3.8}, {"celsius": 200, "log10_per_second": {"r²SCAN+rVV10": 3.5, "HSE06-D3(BJ)": 3.8, "rev-vdW-DF2": 5.3, "RPBE": null, "ωB97M-V": 2.3}, "spread_in_decades": 3.0}, {"celsius": 300, "log10_per_second": {"r²SCAN+rVV10": 5.2, "HSE06-D3(BJ)": 5.5, "rev-vdW-DF2": 6.7, "RPBE": null, "ωB97M-V": 4.2}, "spread_in_decades": 2.5}, {"celsius": 400, "log10_per_second": {"r²SCAN+rVV10": 6.4, "HSE06-D3(BJ)": 6.6, "rev-vdW-DF2": 7.7, "RPBE": null, "ωB97M-V": 5.5}, "spread_in_decades": 2.2}]}]}, "notes": ["A separate search over sites and conformers found no product of this equation alone that lies more than 0.05 eV below this path's."], "states": {"about": "All of these are r²SCAN+rVV10's, unless a key names another method. An atom's number is its place in the cell, and a bonded neighbour is any atom within about 1.3 times the sum of the covalent radii, which at a saddle can be a mere contact. Energies count from the surface before the step, with any arriving gas far away. An imaginary wavenumber is from DFT's curvature along a direction that the optimiser's model gave, so its size is a lower limit. Stiff vibrations are the harmonic ones above 1300 cm⁻¹, of the atoms around the reacting bonds alone. A slab's gap and edges are those of the whole thin slab at its k-points, surface states and underside included, so they aren't the material's own. Where a molecule has no bound empty level, its LUMO is a state of its box. The dipole is the whole cell's, and is positive where its positive end is on top.", "in_order": [{"state": "the surface before the step", "is": "a minimum", "stiff_vibrations_per_cm": [3172], "bonded_neighbours_Å": {"O115": "H118 0.99, Hf108 2.12, Hf92 2.17"}, "bader_charges_e": {"O115": -1.32}, "gap_eV": {"r²SCAN+rVV10": 4.86, "HSE06-D3(BJ)": 5.98}, "band_edges_from_the_vacuum_eV": {"r²SCAN+rVV10": {"highest_filled": -7.01, "lowest_empty": -2.15}, "HSE06-D3(BJ)": {"highest_filled": -7.74, "lowest_empty": -1.76}}, "dipole_e_Å": 0.01}, {"state": "the arriving gas", "is": "a molecule of WC₆O₆", "lengths_Å": {"W127–C132": 2.05}, "stiff_vibrations_per_cm": [2039, 2039, 2040, 2065, 2066, 2168], "bonded_neighbours_Å": {"W127": "C138 2.05, C130 2.05, C134 2.05, C132 2.05, C136 2.05, C128 2.05", "C132": "O133 1.14, W127 2.05"}, "bader_charges_e": {"W127": 1.63, "C132": 0.9}, "homo_lumo_gap_eV": {"r²SCAN+rVV10": 3.86, "HSE06-D3(BJ)": 4.54}}, {"state": "the adsorbed complex", "is": "a minimum off the path, the lowest that was found with the gas whole, which may lie at another site", "energy_eV": -0.95, "lengths_Å": {"W127–C132": 2.06, "O129–Hf101": 2.56, "O135–Hf107": 2.6}, "stiff_vibrations_per_cm": [1966, 2010, 2049, 2062, 2074, 2164, 3219], "bonded_neighbours_Å": {"Hf101": "O80 2.00, O105 2.12, O113 2.12, O95 2.13, O111 2.17, O89 2.24, O129 2.56", "Hf107": "O83 2.01, O96 2.05, O116 2.13, O85 2.13, O109 2.17, O114 2.25, O135 2.60", "W127": "C134 2.03, C128 2.04, C130 2.05, C138 2.05, C132 2.06, C136 2.06", "O129": "C128 1.15, Hf101 2.56", "C132": "O133 1.14, W127 2.06", "O135": "C134 1.15, Hf107 2.60"}, "bader_charges_e": {"Hf101": 2.72, "Hf107": 2.74, "W127": 1.65, "O129": -1.23, "C132": 0.91, "O135": -1.23, "sum over the atoms from the gas": -0.02}, "gap_eV": {"r²SCAN+rVV10": 3.6, "HSE06-D3(BJ)": 4.32}, "dipole_e_Å": 0.28, "other_bonds_since_the_reactants": "Hf101–O129 and Hf107–O135 formed"}, {"state": "the path's start", "is": "a minimum", "energy_eV": -0.89, "lengths_Å": {"W127–O115": 3.96, "W127–C132": 2.02}, "other_bonds_since_the_reactants": "Hf102–O137 and Hf108–O133 formed"}, {"state": "the saddle", "is": "a saddle", "energy_eV": 0.4, "lengths_Å": {"W127–O115": 2.76, "W127–C132": 2.5}, "angles_deg": {"C132–W127–O115": 64}, "imaginary_wavenumber_per_cm": 153, "stiff_vibrations_per_cm": [1937, 1994, 2010, 2033, 2055, 2134, 2985], "bonded_neighbours_Å": {"O115": "H118 1.00, Hf92 2.17, Hf108 2.20", "W127": "C134 1.95, C136 2.00, C128 2.03, C138 2.06, C130 2.07, C132 2.50", "C132": "O133 1.14, W127 2.50"}, "bader_charges_e": {"O115": -1.34, "W127": 1.67, "C132": 0.97}, "gap_eV": {"r²SCAN+rVV10": 2.03, "HSE06-D3(BJ)": 2.66}, "dipole_e_Å": -0.17, "other_bonds_since_the_reactants": "Hf102–O137 formed"}, {"state": "the path's end", "is": "a minimum", "energy_eV": -0.5, "lengths_Å": {"W127–O115": 2.32, "W127–C132": 3.9}, "stiff_vibrations_per_cm": [1845, 1925, 2014, 2033, 2111, 2207, 2715], "bonded_neighbours_Å": {"O115": "H118 1.02, Hf92 2.25, Hf108 2.29, W127 2.32", "W127": "C134 1.97, C138 1.98, C136 2.02, C130 2.05, C128 2.07, O115 2.32", "C132": "O133 1.12, Hf108 2.53"}, "bader_charges_e": {"O115": -1.35, "W127": 1.7, "C132": 1.14}, "gap_eV": {"r²SCAN+rVV10": 2.49, "HSE06-D3(BJ)": 3.19}, "dipole_e_Å": -0.23, "other_bonds_since_the_reactants": "Hf102–O137, Hf106–O139 and Hf108–C132 formed"}, {"state": "the surface after the step", "is": "a minimum", "lengths_Å": {"W127–O115": 2.32}, "stiff_vibrations_per_cm": [1856, 1909, 2015, 2041, 2116, 2651], "bonded_neighbours_Å": {"O115": "H118 1.02, Hf108 2.25, Hf92 2.27, W127 2.32", "W127": "C134 1.97, C136 1.99, C138 2.00, C130 2.06, C128 2.07, O115 2.32"}, "bader_charges_e": {"O115": -1.35, "W127": 1.69}, "gap_eV": {"r²SCAN+rVV10": 2.71, "HSE06-D3(BJ)": 3.36}, "band_edges_from_the_vacuum_eV": {"r²SCAN+rVV10": {"highest_filled": -6.34, "lowest_empty": -3.63}, "HSE06-D3(BJ)": {"highest_filled": -6.66, "lowest_empty": -3.31}}, "dipole_e_Å": -0.3, "other_bonds_since_the_reactants": "Hf102–O137 and Hf106–O139 formed"}, {"state": "the leaving gas", "is": "a molecule of CO", "stiff_vibrations_per_cm": [2195], "bonded_neighbours_Å": {"C132": "O133 1.13"}, "bader_charges_e": {"C132": 1.21}, "homo_lumo_gap_eV": {"r²SCAN+rVV10": 7.82, "HSE06-D3(BJ)": 9.19}}]}, "structures": {"about": "Positions in Å of the reacting groups and the atoms that hold them, with the vacuum along +z. The slab is periodic in its plane, so two bonded atoms may be printed a cell apart. The minima and saddles are r²SCAN+rVV10's.", "the path's start": "Hf92 7.74 5.36 14.49; Hf102 4.49 3.20 14.85; Hf106 10.61 3.47 15.03; Hf108 5.00 7.16 15.08; O115 6.73 6.37 16.09; H118 7.25 7.14 16.47; W127 5.61 5.11 19.67; C128 3.74 4.83 20.46; O129 2.70 4.68 20.89; C130 5.99 6.53 21.13; O131 6.19 7.32 21.92; C132 4.91 6.51 18.40; O133 4.50 7.25 17.62; C134 6.34 3.58 20.85; O135 6.74 2.72 21.48; C136 5.20 3.81 18.19; O137 4.91 3.11 17.32; C138 7.52 5.41 18.94; O139 8.58 5.58 18.58", "the saddle": "Hf92 7.75 5.35 14.47; Hf102 4.49 3.20 14.86; Hf106 10.61 3.47 15.05; Hf108 4.99 7.15 15.06; O115 6.76 6.36 16.11; H118 7.28 7.16 16.43; W127 6.22 5.64 18.72; C128 4.56 6.08 19.79; O129 3.66 6.21 20.49; C130 7.42 7.13 19.51; O131 8.12 7.91 19.96; C132 5.18 7.76 17.93; O133 4.85 8.74 18.42; C134 6.54 4.58 20.33; O135 6.72 3.96 21.28; C136 5.25 4.12 17.85; O137 4.75 3.21 17.34; C138 7.93 4.65 18.10; O139 8.81 3.93 17.96", "the path's end": "Hf92 7.76 5.35 14.47; Hf102 4.49 3.19 14.85; Hf106 10.61 3.47 15.11; Hf108 4.96 7.16 15.08; O115 6.79 6.39 16.23; H118 7.27 7.25 16.44; W127 7.21 5.27 18.21; C128 6.14 6.61 19.37; O129 5.71 7.30 20.17; C130 8.83 6.48 18.52; O131 9.79 7.08 18.69; C132 3.99 7.32 17.41; O133 3.34 7.53 18.30; C134 7.46 4.35 19.94; O135 7.61 3.81 20.95; C136 5.72 4.00 17.72; O137 4.89 3.26 17.38; C138 8.63 4.04 17.59; O139 9.59 3.40 17.37"}, "notes_on_the_results": {"doubts": ["In the adsorbed complex, from which the barrier counts, the gas is bonded to Hf101 and Hf107 and not to the reacting site. By the saddle that hold has given way to Hf102–O137, and the value includes that change."]}, "run_times": ["search for the step's paths with the learned potential PET-MAD and D3(BJ) (139 atoms): 7,800 s on 16 vCPUs (AMD EPYC).", "first guesses at the step's saddles with the learned potential PET-MAD and D3(BJ) (139 atoms): 582 s on 16 vCPUs (AMD EPYC).", "searches for saddles and their ends with a learned potential, and not DFT, 3 runs (139 atoms): 52 to 634 s each on one shared H100.", "turning groups about their bonds, with no energies: 4 s on 4 vCPUs (AMD EPYC).", "relaxations with a learned potential, and not DFT, 2 runs (137 to 139 atoms): 40 to 60 s each on one shared H100.", "checks of the proposed structures with the learned potential PET-MAD and D3(BJ), 2 runs (139 atoms): 77 to 267 s each on 8 vCPUs (AMD EPYC).", "r²SCAN+rVV10 relaxation in our DFT code, with the learned potential PET-MAD choosing the steps, 10 runs (126 to 139 atoms): 46 to 471 s each on 16 vCPUs (AMD EPYC, Intel Xeon).", "r²SCAN+rVV10 single point in our DFT code, with a search for lower electronic states, 13 runs (126 to 139 atoms): 105 to 519 s each on 16 vCPUs (AMD EPYC, Intel Xeon, Intel Xeon 6975P-C).", "r²SCAN+rVV10 relaxation of a molecule in our DFT code, with the learned potential PET-MAD choosing the steps, 3 runs (2 to 13 atoms): 20 to 215 s each on 8 vCPUs (AMD EPYC).", "r²SCAN+rVV10 single point of a molecule in our DFT code, with a search for lower electronic states, 2 runs (2 to 13 atoms): 20 to 50 s each on 8 vCPUs (AMD EPYC, AMD EPYC 9755).", "r²SCAN+rVV10 search for saddles and their ends in our DFT code, with the learned potential PET-MAD choosing the steps (139 atoms): 4,799 s on 16 vCPUs (Intel Xeon).", "search for the lowest product with the learned potential PET-MAD and D3(BJ) (139 atoms): 532 s on 16 vCPUs (AMD EPYC).", "rev-vdW-DF2 single point of a molecule in our DFT code, with a search for lower electronic states, 2 runs (2 to 13 atoms): 15 to 41 s each on 8 vCPUs (AMD EPYC, AMD EPYC 9755).", "RPBE single point of a molecule in our DFT code, with a search for lower electronic states, 2 runs (2 to 13 atoms): 7 to 24 s each on 8 vCPUs (AMD EPYC, AMD EPYC 9755).", "HSE06-D3(BJ) single point of a molecule in our DFT code, with a search for lower electronic states (13 atoms): 10 s on one H100.", "ωB97M-V single point of a molecule in our DFT code, with a search for lower electronic states (13 atoms): 16 s on one H100.", "HSE06-D3(BJ) single point of a molecule in our DFT code, with a search for lower electronic states (2 atoms): 12 s on 8 vCPUs (AMD EPYC 9755).", "ωB97M-V single point of a molecule in our DFT code, with a search for lower electronic states (2 atoms): 42 s on 8 vCPUs (AMD EPYC 9755).", "rev-vdW-DF2 single point in our DFT code, with a search for lower electronic states (126 atoms): 72 s on 16 vCPUs (AMD EPYC).", "RPBE single point in our DFT code, with a search for lower electronic states (126 atoms): 60 s on 16 vCPUs (AMD EPYC).", "HSE06-D3(BJ) single point in our DFT code, with a search for lower electronic states (126 atoms): 18 s on one H200.", "ωB97M-V single point in our DFT code, with a search for lower electronic states (126 atoms): 56 s on one H200.", "rev-vdW-DF2 single points on 4 structures in our DFT code, with a search for lower electronic states (139 atoms): 1,038 s on 16 vCPUs (Intel Xeon).", "RPBE single points on 4 structures in our DFT code, with a search for lower electronic states (139 atoms): 425 s on 16 vCPUs (AMD EPYC 9755).", "HSE06-D3(BJ) single points on 4 structures in our DFT code, with a search for lower electronic states (139 atoms): 95 s on one H100.", "ωB97M-V single points on 4 structures in our DFT code, with a search for lower electronic states (139 atoms): 241 s on one H100.", "r²SCAN+rVV10 force constants by finite differences in our DFT code, 5 runs (126 to 139 atoms): 403 to 2,848 s each on 16 vCPUs (AMD EPYC, AMD EPYC 9755, Intel Xeon 6975P-C).", "r²SCAN+rVV10 force constants by finite differences in our DFT code, 2 runs (2 to 13 atoms): 45 to 570 s each on 8 vCPUs (AMD EPYC, AMD EPYC 9755)."]}